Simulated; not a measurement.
{"formula": "Y4IrGa3", "space_group": "Pmm2", "property": "orbital make-up of the electronic states", "method": {"name": "r²SCAN, with Löwdin's projections of the states", "program": "our DFT code", "known_error": "In our tests on 61 crystals, our DFT code and VASP agreed within 0.05 eV on a centre and 1 point on a share nine times in ten, but another choice of orbitals often changes a share by 10 to 60% of itself, and typically moves a centre by 0.1 eV, or by 0.3 for an early metal's d and 0.7 for a metal's p."}, "notes": ["Our DFT code projects the states on free atoms' orbitals, made orthogonal by Löwdin's method, and our own script averages over energy, so counts and shares are approximate.", "A shell's centre is the mean energy of the middle 80% of its filled states, over all its element's atoms, and its marks are the means around their 10% and 90% points. Its count includes its share of the bonds, so a formally empty shell has one too.", "Energies are from the Fermi level, and states are counted down to −12 eV, or −17 for Y 4d, Ga 4s and Ga 4p. A shell may have gaps between its marks, so its centre is a mean and needn't be a level. Weight in a distant band can pull a mark far out, and the centre too.", "Densities of states are of both spins, and are converged to about 5%, except beside narrow peaks and in dips. Those at the Fermi level are averaged over about 0.1 eV, so beside a steep edge they take in its tail.", "The rest of the states lies in shells that aren't named, such as most elements' outer s, or in no orbital, as between the atoms. Most metals' empty p shells aren't projected on, so their neighbours' counts and shares take in part of that weight.", "The d shell of Y is wide enough to take in part of the neighbours' states, so its weight in the filled states and at the Fermi level can be too high.", "These states are calculated without spin–orbit coupling, which would split Ir 5d."], "structure": {"cell": {"a": 4.161, "b": 4.173, "c": 10.687}, "sites": [["Y", "1a", 0, 0, 0], ["Y", "1b", 0, 0.5, 0.2959], ["Y", "1c", 0.5, 0, 0.5207], ["Y", "1d", 0.5, 0.5, 0.7906], ["Ir", "1a", 0, 0, 0.7233], ["Ga", "1b", 0, 0.5, 0.5803], ["Ga", "1c", 0.5, 0, 0.2273], ["Ga", "1d", 0.5, 0.5, 0.0802]], "relaxed_in": "r²SCAN", "starting_structure": "a calculated one from the Alexandria database"}, "values": {"filled_shells": {"Y 4d": {"electrons_per_atom": 1.9, "centre_eV": -1.85, "lower_mark_eV": -5.4, "upper_mark_eV": -0.2}, "Ir 5d": {"electrons_per_atom": 8.1, "centre_eV": -2.59, "lower_mark_eV": -3.5, "upper_mark_eV": -1.4}, "Ga 4s": {"electrons_per_atom": 1.1, "centre_eV": -6.44, "lower_mark_eV": -8.1, "upper_mark_eV": -3.1}, "Ga 4p": {"electrons_per_atom": 2.4, "centre_eV": -2.01, "lower_mark_eV": -5.2, "upper_mark_eV": -0.4}}, "states_at_the_fermi_level_per_eV_per_atom": 0.77, "mean_states_per_eV_per_atom_in_ranges_from_the_fermi_level": {"−1.5 to 0 eV": 0.72, "−0.3 to 0 eV": 0.81, "0 to 0.3 eV": 0.84, "0 to 1.5 eV": 0.68}, "shares_at_the_fermi_level_percent": {"Y 4d": 59, "Ga 4p": 23, "Ir 5d": 7, "Ga 4s": 1, "the rest": 10}, "states_at_the_fermi_level_per_eV_per_atom_of_its_element": {"Y 4d": 0.9, "Ir 5d": 0.42, "Ga 4s": 0.018, "Ga 4p": 0.47}}, "ground_state": {"method": "r²SCAN", "program": "our DFT code", "energy_above_hull_meV_per_atom": 36, "magnetic_order": "none"}, "notes_on_the_results": {"notes": ["Within 1.5 eV of the Fermi level the density of states, per eV and atom and averaged over about 0.1 eV, is highest (0.88) at +0.15 eV. Within 1.5 eV of the Fermi level it is lowest (0.55) at −1.05 eV."]}, "run_times": {"this_property": ["Our DFT code, r²SCAN single point with density of states (8 atoms, 324 k-points, 1,536-point k-mesh for the density of states): 41 s on 16 vCPUs (AMD EPYC)."]}}